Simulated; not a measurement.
{"series": "Core levels of the products of the adsorption of the chlorosilanes on bare RuAl(110)", "what_changes": "the number of Cl", "about": "These values are gathered from the members' own records, and the series may have further members that aren't given here. A pair of members is compared in the methods that have both. The methods disagree on it if two put it in opposite orders, each by more than any stated margin, and it's otherwise too close to tell if one is within that margin. Signs are counted likewise. A percentage is null where the mean size is within the margin. Agreement between methods doesn't show that they're right.", "quantities": [{"quantity": "Si 2p3/2 binding energy from the Fermi level, in eV", "methods_and_checks": ["Plane-wave PAW DFT in VASP 6.6.1, as the difference of total energies with and without a core hole, corrected on a surface for the hole's periodic images. Each functional takes the same structure, which r²SCAN+rVV10 in our DFT code relaxed, mostly from a learned potential's proposal. Each element's binding energies are tied to one measured line, so the functionals' agreement on their size shows little, and it's their changes between members that test them. The runs have a frozen core, and on our test molecules r²SCAN's 2p shifts of Al, Si, P and S were on average 6 to 7% larger than all-electron PySCF's, by up to 0.6 eV, and some metals' were off by as large a share or more. A small shift whose initial- and final-state parts nearly cancel can be off by a larger one. A member with unlike atoms of an element gives the sort that its note names. Unless the quantity names an element, that atom can be of another element from one member to the next, as the one that binds comes first. Outside metals each face has its own zero, its vacuum level, so a change of binding energy between faces includes that of their potentials, and spectra wouldn't show it as it stands. Members can differ in their site and coverage, and their own records have the known errors."], "members": [{"member": "SiH4", "note": "2p3/2 of Si in SiH2, bonded to 2 H, and to 2 Ru of the surface; its sort is unchecked against measurements", "r²SCAN": 98.72, "RPBE": 98.82, "PBEsol": 98.86}, {"member": "SiH3Cl", "note": "2p3/2 of Si in SiH, bonded to H, and to 2 Ru of the surface; its sort is unchecked against measurements", "r²SCAN": 99.16, "RPBE": 99.24, "PBEsol": 99.34}, {"member": "SiH2Cl2", "note": "2p3/2 of Si in ClSi, bonded to Cl, and to 2 Ru of the surface; its sort is unchecked against measurements", "r²SCAN": 99.75, "RPBE": 99.79, "PBEsol": 99.9}, {"member": "SiHCl3", "note": "2p3/2 of Si in Cl2Si, bonded to 2 Cl, and to 2 Ru of the surface; its sort is unchecked against measurements", "r²SCAN": 100.25, "RPBE": 100.26, "PBEsol": 100.33}, {"member": "SiCl4", "note": "2p3/2 of Si in Cl2Si, bonded to 2 Cl, and to Ru of the surface; its sort is unchecked against measurements", "r²SCAN": 100.69, "RPBE": 100.67, "PBEsol": 100.77}], "agreement": {"margin": 0.1, "all methods": {"on_each_member's_sign": {"agree": 5, "disagree": 0}, "on_each_pair's_order": {"agree": 10, "disagree": 0}}, "RPBE against r²SCAN": {"on_each_member's_sign": {"agree": 5, "disagree": 0}, "on_each_pair's_order": {"agree": 10, "disagree": 0}, "mean_difference": 0.042, "mean_absolute_difference_as_percent_of_the_mean_size": 0.1, "mean_absolute_difference_in_changes_between_members_as_percent_of_their_mean_size": 6.2}, "PBEsol against r²SCAN": {"on_each_member's_sign": {"agree": 5, "disagree": 0}, "on_each_pair's_order": {"agree": 10, "disagree": 0}, "mean_difference": 0.126, "mean_absolute_difference_as_percent_of_the_mean_size": 0.1, "mean_absolute_difference_in_changes_between_members_as_percent_of_their_mean_size": 5.4}}}, {"quantity": "shift of the named atom's line from the free molecule's, in eV", "methods_and_checks": ["Plane-wave PAW DFT in VASP 6.6.1, as the difference of total energies with and without a core hole, corrected on a surface for the hole's periodic images. Each functional takes the same structure, which r²SCAN+rVV10 in our DFT code relaxed, mostly from a learned potential's proposal. Each element's binding energies are tied to one measured line, so the functionals' agreement on their size shows little, and it's their changes between members that test them. The runs have a frozen core, and on our test molecules r²SCAN's 2p shifts of Al, Si, P and S were on average 6 to 7% larger than all-electron PySCF's, by up to 0.6 eV, and some metals' were off by as large a share or more. A small shift whose initial- and final-state parts nearly cancel can be off by a larger one. A member with unlike atoms of an element gives the sort that its note names. Unless the quantity names an element, that atom can be of another element from one member to the next, as the one that binds comes first. Outside metals each face has its own zero, its vacuum level, so a change of binding energy between faces includes that of their potentials, and spectra wouldn't show it as it stands. Members can differ in their site and coverage, and their own records have the known errors."], "members": [{"member": "SiH4", "note": "2p3/2 of Si in SiH2, bonded to 2 H, and to 2 Ru of the surface; counted from free SiH4's Si bonded to 4 H; its sort is unchecked against measurements", "r²SCAN": -3.63, "RPBE": -3.7, "PBEsol": -3.44}, {"member": "SiH3Cl", "note": "2p3/2 of Si in SiH, bonded to H, and to 2 Ru of the surface; counted from free SiH3Cl's Si bonded to 3 H and Cl; its sort is unchecked against measurements", "r²SCAN": -4.14, "RPBE": -4.15, "PBEsol": -3.86}, {"member": "SiH2Cl2", "note": "2p3/2 of Si in ClSi, bonded to Cl, and to 2 Ru of the surface; counted from free SiH2Cl2's Si bonded to 2 H and 2 Cl; its sort is unchecked against measurements", "r²SCAN": -4.35, "RPBE": -4.32, "PBEsol": -4.04}, {"member": "SiHCl3", "note": "2p3/2 of Si in Cl2Si, bonded to 2 Cl, and to 2 Ru of the surface; counted from free SiHCl3's Si bonded to H and 3 Cl; its sort is unchecked against measurements", "r²SCAN": -4.55, "RPBE": -4.48, "PBEsol": -4.25}, {"member": "SiCl4", "note": "2p3/2 of Si in Cl2Si, bonded to 2 Cl, and to Ru of the surface; counted from free SiCl4's Si bonded to 4 Cl; its sort is unchecked against measurements", "r²SCAN": -4.77, "RPBE": -4.66, "PBEsol": -4.42}], "agreement": {"margin": 0.1, "all methods": {"on_each_member's_sign": {"agree": 5, "disagree": 0}, "on_each_pair's_order": {"agree": 10, "disagree": 0}}, "RPBE against r²SCAN": {"on_each_member's_sign": {"agree": 5, "disagree": 0}, "on_each_pair's_order": {"agree": 10, "disagree": 0}, "mean_difference": 0.026, "mean_absolute_difference_as_percent_of_the_mean_size": 1.4, "mean_absolute_difference_in_changes_between_members_as_percent_of_their_mean_size": 16.4}, "PBEsol against r²SCAN": {"on_each_member's_sign": {"agree": 5, "disagree": 0}, "on_each_pair's_order": {"agree": 10, "disagree": 0}, "mean_difference": 0.286, "mean_absolute_difference_as_percent_of_the_mean_size": 6.7, "mean_absolute_difference_in_changes_between_members_as_percent_of_their_mean_size": 13.0}}}, {"quantity": "shift from the substrate's own line, of a surface atom that the species has changed, in eV", "methods_and_checks": ["Plane-wave PAW DFT in VASP 6.6.1, as the difference of total energies with and without a core hole, corrected on a surface for the hole's periodic images. Each functional takes the same structure, which r²SCAN+rVV10 in our DFT code relaxed, mostly from a learned potential's proposal. Each element's binding energies are tied to one measured line, so the functionals' agreement on their size shows little, and it's their changes between members that test them. The runs have a frozen core, and on our test molecules r²SCAN's 2p shifts of Al, Si, P and S were on average 6 to 7% larger than all-electron PySCF's, by up to 0.6 eV, and some metals' were off by as large a share or more. A small shift whose initial- and final-state parts nearly cancel can be off by a larger one. A member with unlike atoms of an element gives the sort that its note names. Unless the quantity names an element, that atom can be of another element from one member to the next, as the one that binds comes first. Outside metals each face has its own zero, its vacuum level, so a change of binding energy between faces includes that of their potentials, and spectra wouldn't show it as it stands. Members can differ in their site and coverage, and their own records have the known errors."], "members": [{"member": "SiH4", "note": "3d5/2 of surface Ru bonded to H, 6 Al and 4 Ru, and to Si of the species; its sort is unchecked against measurements", "r²SCAN": 0.27, "RPBE": 0.25, "PBEsol": 0.22}, {"member": "SiH3Cl", "note": "3d5/2 of surface Ru bonded to H, 6 Al and 4 Ru, and to Si of the species; its sort is unchecked against measurements", "r²SCAN": 0.38, "RPBE": 0.36, "PBEsol": 0.33}, {"member": "SiH2Cl2", "note": "3d5/2 of surface Ru bonded to H, 6 Al and 4 Ru, and to Si of the species; its sort is unchecked against measurements", "r²SCAN": 0.36, "RPBE": 0.34, "PBEsol": 0.31}, {"member": "SiHCl3", "note": "3d5/2 of surface Ru bonded to H, 6 Al and 4 Ru, and to Si of the species; its sort is unchecked against measurements", "r²SCAN": 0.29, "RPBE": 0.27, "PBEsol": 0.24}, {"member": "SiCl4", "note": "3d5/2 of surface Ru bonded to 6 Al and 4 Ru, and to Si of the species; its sort is unchecked against measurements", "r²SCAN": 0.39, "RPBE": 0.35, "PBEsol": 0.32}], "agreement": {"margin": 0.1, "all methods": {"on_each_member's_sign": {"agree": 5, "disagree": 0}, "on_each_pair's_order": {"agree": 1, "disagree": 0, "too_close_to_tell": 9}}, "RPBE against r²SCAN": {"on_each_member's_sign": {"agree": 5, "disagree": 0}, "on_each_pair's_order": {"agree": 1, "disagree": 0, "too_close_to_tell": 9}, "mean_difference": -0.024, "mean_absolute_difference_as_percent_of_the_mean_size": 7.1, "mean_absolute_difference_in_changes_between_members_as_percent_of_their_mean_size": null}, "PBEsol against r²SCAN": {"on_each_member's_sign": {"agree": 5, "disagree": 0}, "on_each_pair's_order": {"agree": 1, "disagree": 0, "too_close_to_tell": 9}, "mean_difference": -0.054, "mean_absolute_difference_as_percent_of_the_mean_size": 16.0, "mean_absolute_difference_in_changes_between_members_as_percent_of_their_mean_size": null}}}, {"quantity": "Cl 2p3/2 binding energy from the Fermi level, in eV", "methods_and_checks": ["Plane-wave PAW DFT in VASP 6.6.1, as the difference of total energies with and without a core hole, corrected on a surface for the hole's periodic images. Each functional takes the same structure, which r²SCAN+rVV10 in our DFT code relaxed, mostly from a learned potential's proposal. Each element's binding energies are tied to one measured line, so the functionals' agreement on their size shows little, and it's their changes between members that test them. The runs have a frozen core, and on our test molecules r²SCAN's 2p shifts of Al, Si, P and S were on average 6 to 7% larger than all-electron PySCF's, by up to 0.6 eV, and some metals' were off by as large a share or more. A small shift whose initial- and final-state parts nearly cancel can be off by a larger one. A member with unlike atoms of an element gives the sort that its note names. Unless the quantity names an element, that atom can be of another element from one member to the next, as the one that binds comes first. Outside metals each face has its own zero, its vacuum level, so a change of binding energy between faces includes that of their potentials, and spectra wouldn't show it as it stands. Members can differ in their site and coverage, and their own records have the known errors."], "members": [{"member": "SiH3Cl", "note": "2p3/2 of Cl, bonded to Al and 2 Ru of the surface; its sort is unchecked against measurements", "r²SCAN": 198.86, "RPBE": 198.92, "PBEsol": 198.98}, {"member": "SiH2Cl2", "note": "2p3/2 of Cl, bonded to Al and 2 Ru of the surface; its sort is unchecked against measurements", "r²SCAN": 198.84, "RPBE": 198.9, "PBEsol": 198.97}, {"member": "SiHCl3", "note": "2p3/2 of Cl, bonded to Al and 2 Ru of the surface; its sort is unchecked against measurements", "r²SCAN": 198.84, "RPBE": 198.89, "PBEsol": 198.95}, {"member": "SiCl4", "note": "2p3/2 of Cl, bonded to Al and 2 Ru of the surface; its sort is unchecked against measurements", "r²SCAN": 198.87, "RPBE": 198.91, "PBEsol": 198.97}], "agreement": {"margin": 0.1, "all methods": {"on_each_member's_sign": {"agree": 4, "disagree": 0}, "on_each_pair's_order": {"agree": 0, "disagree": 0, "too_close_to_tell": 6}}, "RPBE against r²SCAN": {"on_each_member's_sign": {"agree": 4, "disagree": 0}, "on_each_pair's_order": {"agree": 0, "disagree": 0, "too_close_to_tell": 6}, "mean_difference": 0.0525, "mean_absolute_difference_as_percent_of_the_mean_size": 0.0, "mean_absolute_difference_in_changes_between_members_as_percent_of_their_mean_size": null}, "PBEsol against r²SCAN": {"on_each_member's_sign": {"agree": 4, "disagree": 0}, "on_each_pair's_order": {"agree": 0, "disagree": 0, "too_close_to_tell": 6}, "mean_difference": 0.115, "mean_absolute_difference_as_percent_of_the_mean_size": 0.1, "mean_absolute_difference_in_changes_between_members_as_percent_of_their_mean_size": null}}}]}